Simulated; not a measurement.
{"formula": "Cu3Ag", "space_group": "Pm-3m", "property": "core-level shift in X-ray photoemission", "of": {"line": "Ag 3d", "reference": "silver, in space group 225"}, "method": {"name": "r²SCAN without spin–orbit coupling, with a core electron lifted to the Fermi level on one atom in a supercell of 64 atoms, and the valence electrons relaxed (ΔSCF). Our own script subtracts the reference crystal's result", "program": "VASP 6.6.1", "known_error": "In our tests on 43 lines of metals it missed the measured shifts by 0.3 eV on average, and Pd's and Pt's in intermetallics were about 0.6 too high."}, "notes": ["A positive shift is a higher binding energy than the reference's. The initial-state part is from the level's depth in the ground state, and the screening part is positive where the hole is screened less well than in the reference. Satellites, vibrations and surfaces are left out.", "The level's depth is from the crystal's own cell, and the screening part from two runs of the supercell with the same settings, with the hole and without. There the hole's atom is a species of its own, and the others may have softer PAW files.", "The reference was calculated at its measured structure."], "caution": "The crystal's structure or ground state is in some doubt; see the notes after the results.", "values": {"binding_energy_from_the_fermi_level_eV": 368.58, "binding_energy_shift_eV": 0.28, "initial_state_part_eV": 0.48, "screening_part_eV": -0.2, "counted_from": "the Fermi level", "reference_counted_from": "the Fermi level"}, "structure": {"cell": {"a": 3.727}, "sites": [["Cu", "3c", 0, 0.5, 0.5], ["Ag", "1a", 0, 0, 0]], "relaxed_in": "r²SCAN", "starting_structure": "an ordered model of a disordered alloy, made by putting other elements into a structure from the Materials Project or the Crystallography Open Database and relaxing it with the learned potential PET-OMat"}, "ground_state": {"method": "r²SCAN", "program": "our DFT code", "energy_above_hull_meV_per_atom": 101, "magnetic_order": "none"}, "notes_on_the_results": {"notes": ["The remaining notes are on the crystal's structure and ground state.", "Another structure of this formula, one from OQMD in space group P4/nmm, lies 43 meV per atom below the crystal."]}, "run_times": {"this_property": ["VASP, r²SCAN ground state with its core levels, 2 runs: 19 s (1 atom, 23×23×23 k-mesh) and 31 s (4 atoms, 4,394 k-points) on 16 vCPUs (AMD EPYC).", "VASP, r²SCAN ΔSCF core-level binding energy from a ground state and a core-hole run, 2 runs: 3.0 min (27 atoms, 4×4×4 k-mesh) and 9.8 min (64 atoms, 3×3×3 k-mesh) on 16 vCPUs (AMD EPYC).", "Together these used 3.6 vCPU-hours.", "Its runs, timed or not, include those on its reference."]}}